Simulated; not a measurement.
{"film": "Ru", "face": "Ru(10-11)", "precursor": "Ru(Me-amd)2(CO)2", "co_reactants": ["HCOOH"], "abbreviations": {"HMe-amd": "N,N'-dimethylacetamidine, C4H10N2", "Me-amd": "N,N'-dimethylacetamidinate, C4H9N2"}, "about": "A calculated cycle of thermal atomic layer deposition (ALD), in growth on one face of the film itself, so it says nothing of nucleation on another material. Its values are calculated, and use a measurement only where they say so. The precursor and the process may never have been tried, and volatility wasn't calculated. * marks an adsorbed species, (g) a gas and (s) a solid. Formulas show which atoms are joined, and no multiple bonds.", "caveat": "In rev-vdW-DF2's tests of this slab with Cl, CO and an adatom, a finer k-mesh than the energies' moved an energy of adsorption by up to 0.02 eV (1.0%), a wider cell (where the site was the same) by 0.008 eV (0.4%), and more held layers by 0.09 eV (4.8%), where the percentages are of those energies' mean size.", "series": ["Thermal ALD on Ru(10-11) with HCOOH, in which the metal's precursor changes", "Thermal ALD on Ru(10-11) from Ru(Me-amd)2(CO)2, in which the co-reactant changes", "Thermal ALD from Ru(Me-amd)2(CO)2 and HCOOH, in which the film or its face changes"], "conditions": "Ru(Me-amd)2(CO)2 at 10 Pa for 2 s, then HCOOH at 100 Pa for 10 s, each followed by 5 s in vacuum.", "method": {"slab": "The slab was cut from the crystal at rev-vdW-DF2's lattice (a = 2.711, c = 4.276 Å), and is 6.5 Å thick, with its lowest 50% of atoms held. In rev-vdW-DF2 its surface energy is 10% above that of the lowest face that was tried, (0001).", "dft": "Plane-wave PAW DFT in our DFT code. Each adsorbed fragment and each step was calculated alone on a slab about 11 to 14 Å wide. Learned potentials proposed poses and paths, and rev-vdW-DF2 gave the structures and the adsorbates' harmonic vibrations. r²SCAN+rVV10, optB88-vdW and RPBE are single points on those. optB88-vdW is close kin to rev-vdW-DF2, so their agreement shows little. RPBE has no dispersion, and can leave a molecule unbound on those structures, which acts as a false barrier to its landing, so its kinetics means little for bulky precursors.", "network": "The steps were listed by rule: the loss of each ligand, the scissions of small fragments, chosen transfers of H and of ligands, and the ways to volatile products. A step outside that list may be faster. A metal complex or silane that any of our cycles doses is taken only in the pose in which it lands, even where a step makes it on the face. Some have a form that is lower by 0.2 to about 2 eV, so such a step can be far too slow. A larger ligand breaks down only by the one or two routes that a rough search with the learned potential PET-MAD found easiest, and takes H in one order. That choice matters: for one Ru precursor, adding other cycles' carbon fragments cut the growth 7 to 600 times, and the precursor's own deposition thousands of times.", "rates": "Harmonic transition-state theory, on the adsorbates' own modes less a saddle's lowest, with those under 50 cm⁻¹ raised to that, and ideal gases with their full entropy. There's no tunnelling, and equivalent paths count once. Diffusion and a molecule's landing in its adsorbed state are assumed to have no barrier. An atom joins or leaves a solid, with no barrier, as a bare adatom. On a flat face a lone one usually lies well above the solid, so the last ligand may leave more easily at a real step or island. A metal atom can also do so with one of the face's O, as at a kink, and in a further run with one halogen. Either can give etching, which may or may not be real. Where DFT's layers of a compound film's own elements, or of Al or Zn, gather into islands, atoms also pass straight between those and the solids, which can speed etching as well as growth, though a step's values are a lone adatom's. Other atoms first have to leave theirs.", "simulation": "Our own mean-field rate equations, with 15 sites a nm² and nothing fitted to measurements, ran from the clean face for up to 100 cycles. Residues can go on building up for thousands, so even a growth that isn't marked as still changing may later fall, or stop. By-products never return, one with a metal, Si or B but no C or H leaves no faster than its vapour pressure in that functional allows (where it isn't also a reactant, and the calculated solids and 100 Pa of O2 can make it up; RPBE's is often many powers of ten above the others', and can give false etching), and the face keeps its structure. In a cycle, residues stay on top and block the face, and a solid that their chemical potentials favour is only noted. The precursor was also run by itself, on the steps that all its cycles on this face share, and once more with its metal's carbides, nitrides, oxides and phosphides free to grow and one atomic layer of the film within reach. Any carbon of its own can also become graphite, with no barrier, in a third such run, and in no other. In those three its own O, and its N except on a nitride, are crowded as its other fragments are. No other solid has a surface of its own, so the model can miss the growth of an oxide that ends a real window. The cycles ended sooner only where they repeated exactly, or were very slow to integrate. Any others are marked as still changing if their deposit varied by over 5% plus 0.005 atoms a nm² in the last 30, unless they swing. A swing's mean can depend on the time steps. Bare foreign adatoms that are under 1e-20 a site name no solid, unless the face also holds islands of them, or bare carbon chains.", "crowding": "A fragment's binding weakens as in DFT's layers of it, or of one with the same two or more atoms other than H, and steeply beyond the densest, which a small cell can make too sharp for a large ligand. Any other, and NH3, is raised by the layer's spreading pressure times its van der Waals footprint, and if it's volatile by at most its binding. Any attraction in DFT's layers is left out, unless single atoms gather into islands. A gas with a calculated vapour pressure counts as volatile above 1e-4 Pa, a sharp switch that can itself start or stop the growth. Only this cycle's own layers lend their curves, so another cycle on this face may crowd the same fragment differently. A molecule that may lie on top of the layer takes almost no room, so one that evaporates slowly can pile up past a layer. A metal complex's saddle is raised as its reactants are, and any other by the mean of its two sides. There are no hydrogen bonds between unlike species, so NH3 and H2O are hindered too much. In 5678 of our rev-vdW-DF2 calculations of a fragment or a saddle in a layer of another, made after this rule was chosen, the mean rise was 0.52 eV, and 0.80 eV by this rule, whose mean error was 0.50 eV (77% of the rises' mean size). 40% of those layers were of O, CO, Cl or F, and 75% on pure metals. A full layer can jam, since a step's products need their whole size in it, which can give a false lack of growth. Growth can be very sensitive to those sizes: making one residue 7% smaller cut one cycle's a hundredfold, and giving fragments that differ only in H their own sizes, in place of one, moved some onsets by over 200 K, in several functionals alike. The model also assumes that H crowds only H, that bare metal atoms crowd only each other, that a co-reactant's own O, N, halogen, Si, B, Al or Zn species crowd only each other (but for O beside a halide or oxide precursor), and that all the rest crowd each other. In DFT's layers those groups do crowd each other. The assumption stands in for a real layer's defects and for reactions on top of it, so the groups' amounts can add up to more than a real face holds. One further run has a single group. Where a layer was calculated in two cells, and its lone fragment binds more strongly in the wider one than in the narrower, that gain is left out, as is any smaller repulsion."}, "checks_against_measurements": ["This model missed our pass mark against published processes (70% of each outcome right, and temperatures within 50 K, better than guessing their median and 75% in order). So did an earlier version, whose cases guided its changes. It ran at its own doses, on flat faces, and is fitted to no case, but wasn't built blind to any. Growth counted, self-limited or not, at any temperature that the paper tried, unless one foreign solid stayed favoured. The figures are rev-vdW-DF2's. Its new cases are too few for a pass. Of 6 processes that grew the metal, it grew it in 3, but all of those are just old cases with one more dose. In 6 that grew an oxide or a nitride, it grew no metal, but nothing else either. For 7 precursors, its temperatures of decomposition were a mean 219 K from the published ones (42% of the absolute temperature; +162 K with its sign), or 120 K (23%; +40 K) if their carbon can become graphite, against 85 K for guessing their median. Many of the published ones are only upper bounds, and one is disputed. On the old cases, which are no test of the changes, it grew the metal in 19 of the 24 that did (RPBE in 4, and rev-vdW-DF2 in 2 if every adsorbate crowds every other), and wrongly in 3 of the 11 that didn't. It was off by 78 K (16%; +58 K) in 18 lowest reported temperatures of growth, against 47 K for guessing, and by 267 K (50%; +255 K) in 8 of decomposition, or 126 K (24%; +37 K) with graphite, against 86 K. Temperatures outside 50 to 650 °C count as those ends, and without graphite 9 of the 15 precursors didn't decompose below 650 °C. Most of the processes that grew the metal burn the ligands of Ru, Rh or Ir, and none confirms the model's growth from a chloride, or of a silicide or an aluminide.", "The model also missed our pass mark on published processes for Co, Cu, Ni, Pt, W and four nitrides, with no silicide or aluminide among them. They were listed beforehand, but the model was then changed after runs on closely related cycles, and a few weren't calculated. In rev-vdW-DF2 it grew the metal in 13 of 15 that did (7 if every adsorbate crowds every other, and 4 in RPBE), though two of those were only a Cu precursor's own decomposition. The count stayed at 13 until more of nitrogen's steps were added, which made it 14, but that came after these results had been seen, so the gain is no test. It grew the metal in just 2 of 12 more that had been set aside as poorer tests. It grew a conducting nitride in 2 of 10 that did, and only from 450 °C. Of 28 that gave an oxide, another nitride or nothing, it wrongly grew the conductor in 11 (4 with that crowding), and nothing in 14. With O₂ or O₃ as the only co-reactant, all 12 processes of Co, Cu, Ni and W really gave oxides, but it gave the metal in 7. It was off by a mean 122 K (23% of the absolute temperature; +89 K with its sign) in 11 lowest reported temperatures of growth, most of all on the nitrides, against 79 K for guessing their median. In 11 temperatures of decomposition, many only bounds and none on Cu or Ni, it was off by 264 K (51%; +264 K), or 135 K (26%; +84 K) with graphite, against 66 K. Those figures count as 650 °C the 2 that didn't grow below that, and the 7 that didn't decompose (1 with graphite).", "Against the tabulated enthalpies of 26 whole reactions of 12 precursors (halides, carbonyls and RuO₄), for each molecule of precursor, the mean absolute error was 1.57 eV (47% of the mean size) in rev-vdW-DF2, 1.59 (47%) in r²SCAN+rVV10, 1.94 (57%) in optB88-vdW and 1.76 (52%) in RPBE. Every one was too far uphill in every method, so the methods' spread doesn't show this error. VASP repeated three of them in all but RPBE, and was a further 0.05 to 0.36 eV uphill (2% to 13% of the error). In rev-vdW-DF2, 93 differences between them of over 0.3 eV (5.1 on average) were 15% off, and 95% had the right sign. So rev-vdW-DF2 missed our pass mark (0.5 eV and 15%). For 3 that burn two precursors' ligands, the mean absolute error was 5.53 eV (8.9% of the mean size) in rev-vdW-DF2, 4.46 (7.1%) in r²SCAN+rVV10, 5.67 (9.1%) in optB88-vdW and 4.88 (7.8%) in RPBE. So rev-vdW-DF2 missed our pass mark (the same).", "Against 15 barriers of small molecules on Ru, Rh, Ir and NiAl, derived from measurements (three are those of functionals that match molecular beams, one of them RPBE), the mean absolute error was 0.41 eV (46% of the mean size) in rev-vdW-DF2, 0.50 (55%) in r²SCAN+rVV10, 0.35 (39%) in optB88-vdW and 0.16 (18%) in RPBE. On average rev-vdW-DF2 put the 7 from the gas 0.56 eV (77%) too low, the 5 splittings on the surface 0.29 eV (31%) too low and the 3 recombinations 0.28 eV (22%) too high. In rev-vdW-DF2, 29 differences between them of over 0.2 eV (0.87 on average) were 58% off, and 86% had the right sign. So rev-vdW-DF2 missed our pass mark (0.2 eV and 25%, with differences under 50% off and 85% right in sign). RPBE met it. Trends between faces are barely tested. No measured case had a halogen, a precursor or a large ligand, or was on Mo or a silicide.", "Against 9 binding energies of H, O and small molecules on Ru, Rh and Ir, derived from measurements, the mean absolute error was 0.33 eV (29% of the mean size) in rev-vdW-DF2, 0.49 (43%) in r²SCAN+rVV10, 0.33 (29%) in optB88-vdW and 0.29 (25%) in RPBE. In rev-vdW-DF2, all of them were too strong. RPBE's error is mostly that of NH₃ and two alkanes, which it binds too weakly or not at all. In rev-vdW-DF2, 7 differences between them of over 0.2 eV (0.61 on average) were 25% off, and 100% had the right sign. So rev-vdW-DF2 missed our pass mark (0.2 eV and 25%, with differences under 50% off and 85% right in sign). Trends between faces are barely tested. No measured case had a halogen, a precursor or a large ligand, or was on Mo or a compound."], "this_network": {"fragments": 87, "steps": {"with a saddle": 143, "with no saddle on their lowest proposed path": 3, "with an estimated top": 1}, "layers": 18}, "how_steps_are_given": "Each functional's list is the reaction energy and the barrier (electronic, in eV), and log10 of the rate constant per second at 200, 300 and 400 °C. All are for the bare face, and count from reactants that lie apart, so crowding changes them. A rate is the constant times each reactant's coverage, and a landing's is for one site at its dose's pressure. The bonds and the prefactor are rev-vdW-DF2's, and the prefactor goes with the electronic barrier at 300 °C. The lists of fastest steps rank only scissions, chosen transfers and desorption, and not additions or most other reverse steps, which may be faster.", "cycle": {"simulation": "rev-vdW-DF2's at 375 °C", "outcome": "self-limited growth", "its last cycle's balance for each Ru atom, to two figures, without traces but with side reactions, which an endless supply of gas can make huge": "Ru(Me-amd)2(CO)2(g) + 2.7e+06 HCOOH(g) → Ru(s) + 2.7e+06 CO2(g) + 4 HCN(g) + 4100 CO(g) + 2.7e+06 H2(g) + 4100 H2O(g)", "route": "One closed route along that cycle's net flows, for one unit of Ru. Others run beside it, so its net reaction needn't be the balance.", "net": {"reaction": "Ru(Me-amd)2(CO)2(g) + 4 HCOOH(g) → Ru(s) + 4 HCN(g) + 10 CO(g) + 11 H2(g)", "electronic energy, and free energy at 200, 300 and 400 °C with each gas at 1 bar, in eV": {"rev-vdW-DF2": [19.34, 3.03, 0.28, -2.48], "r²SCAN+rVV10": [21.11, 4.8, 2.05, -0.71], "optB88-vdW": [18.4, 2.1, -0.66, -3.42], "RPBE": [16.2, -0.11, -2.86, -5.63]}, "agreement": "The functionals disagree on the sign at 300 °C, where they differ by up to 4.91 eV, or 336% of its mean size.", "by_other_methods": {"about": "Enthalpy at 298 K, partly from measurement. The gases and the solid's free atoms are in each method, in Gaussians, with rev-vdW-DF2's vibrations. The atoms condense by their elements' measured enthalpies of sublimation (CRC Handbook, 2000), and a compound forms from its elements in rev-vdW-DF2. It has no spin–orbit coupling, whose lowering of a heavy atom would put deposition further downhill. No rate or simulation uses it. Against the tabulated enthalpies of 12 reductions of gaseous halides and oxides by H₂, the mean absolute error was 0.46 eV (20% of the mean size) in ωB97M-V, 0.55 (23%) in ωB97M(2) and 0.35 (15%) in CCSD(T). So ωB97M-V missed our pass mark (0.5 eV and 15%). On the 26 reactions by which the slabs' methods were checked, the mean absolute error was 0.72 eV (21% of the mean size) in ωB97M-V, 0.85 (25%) in ωB97M(2) and 0.32 (9.4%) in CCSD(T). On the 3 that burn ligands, the mean absolute error was 1.68 eV (2.7% of the mean size) in ωB97M-V, 1.68 (2.7%) in ωB97M(2) and 0.32 (2.1%) in CCSD(T) (on the 1 that gave a value). No scored case had Rh or Ir.", "enthalpy_at_25_°C_eV": {"CCSD(T)": 12.19, "ωB97M-V": 12.93, "ωB97M(2)": 13.09}}}, "doses": [{"dose": "Ru(Me-amd)2(CO)2", "sum": "Ru(Me-amd)2(CO)2(g) → Ru(s) + 4 HCN(g) + 2 CO(g) + 7 H2(g) + 2 C2*", "steps": [{"step": "Ru(Me-amd)2(CO)2(g) → Ru(Me-amd)2(CO)2*", "rev-vdW-DF2": [-5.37, 0.0, 3.6, 3.6, 3.6], "r²SCAN+rVV10": [-6.16, 0.0, 3.6, 3.6, 3.6], "optB88-vdW": [-5.21, 0.0, 3.6, 3.6, 3.6], "RPBE": [-1.3, 0.0, 3.6, 3.5, 1.8]}, {"step": "Ru(Me-amd)2(CO)2* → Ru(Me-amd)2(CO)* + CO*", "note": "Its lowest proposed path had no saddle. Any further barrier is the height of a pose on that path over the lowest one.", "rev-vdW-DF2": [-0.94, 0.0, 13.0, 13.1, 13.1], "r²SCAN+rVV10": [-0.96, 0.0, 13.0, 13.1, 13.1], "optB88-vdW": [-0.87, 0.0, 13.0, 13.1, 13.1], "RPBE": [-1.05, 0.0, 13.0, 13.1, 13.1], "log10_prefactor": 13.1}, {"step": "Ru(Me-amd)2(CO)* → Ru(Me-amd)2* + CO*", "rev-vdW-DF2": [-0.59, 0.25, 10.6, 11.1, 11.4], "r²SCAN+rVV10": [-0.57, 0.25, 10.6, 11.1, 11.4], "optB88-vdW": [-0.44, 0.26, 10.6, 11.0, 11.4], "RPBE": [-0.38, 0.22, 10.9, 11.3, 11.6], "bonds_at_the_saddle": "Ru–C 2.80 Å", "log10_prefactor": 13.3}, {"step": "Ru(Me-amd)2* → Ru(CH3NC(CH3)NCH2)(Me-amd)* + H*", "rev-vdW-DF2": [-0.36, 0.68, 7.2, 8.2, 9.0], "r²SCAN+rVV10": [-0.44, 0.68, 7.2, 8.2, 9.0], "optB88-vdW": [-0.24, 0.75, 6.5, 7.6, 8.5], "RPBE": [-0.21, 0.77, 6.2, 7.4, 8.3], "bonds_at_the_saddle": "C–H 1.54 Å", "log10_prefactor": 14.2}, {"step": "Ru(CH3NC(CH3)NCH2)(Me-amd)* → Ru(Me-amd)* + CH3NC(CH3)NCH2*", "rev-vdW-DF2": [0.07, 1.18, 2.1, 4.3, 5.9], "r²SCAN+rVV10": [0.06, 1.28, 1.1, 3.5, 5.2], "optB88-vdW": [0.03, 1.09, 3.1, 5.1, 6.6], "RPBE": [-0.27, 0.91, 5.0, 6.8, 8.0], "bonds_at_the_saddle": "Ru–N 3.27 Å", "log10_prefactor": 14.7}, {"step": "Ru(Me-amd)* → Ru(CH3NC(CH2)NCH3)* + H*", "rev-vdW-DF2": [-0.35, 0.37, 10.3, 10.8, 11.1], "r²SCAN+rVV10": [-0.39, 0.39, 10.1, 10.6, 11.0], "optB88-vdW": [0.43, 9.7, 10.3, 10.7], "RPBE": [-0.34, 0.39, 10.2, 10.7, 11.0], "bonds_at_the_saddle": "C–H 1.45 Å", "log10_prefactor": 14.1}, {"step": "Ru(CH3NC(CH2)NCH3)* → Ru* + CH3NC(CH2)NCH3*", "rev-vdW-DF2": [-0.17, 0.76, 5.3, 6.7, 7.6], "r²SCAN+rVV10": [-0.16, 0.8, 4.8, 6.3, 7.3], "optB88-vdW": [-0.11, 0.8, 4.8, 6.3, 7.3], "RPBE": [-0.09, 0.89, 3.9, 5.5, 6.6], "bonds_at_the_saddle": "Ru–N 2.61 Å", "log10_prefactor": 13.3}, {"step": "CH3NC(CH2)NCH3* → CH3NC(CH2)NCH2* + H*", "rev-vdW-DF2": [-0.21, 0.6, 7.8, 8.7, 9.3], "r²SCAN+rVV10": [-0.27, 0.56, 8.2, 9.0, 9.6], "optB88-vdW": [-0.15, 0.7, 6.7, 7.8, 8.6], "RPBE": [-0.12, 0.73, 6.5, 7.6, 8.4], "bonds_at_the_saddle": "C–H 1.52 Å", "log10_prefactor": 14.0}, {"step": "CH3NC(CH2)NCH2* → CH3NC(CH2)NCH* + H*", "rev-vdW-DF2": [-0.29, 0.47, 9.6, 10.2, 10.7], "r²SCAN+rVV10": [-0.44, 0.42, 10.1, 10.6, 11.0], "optB88-vdW": [-0.18, 0.56, 8.6, 9.4, 10.0], "RPBE": [-0.23, 0.55, 8.6, 9.4, 10.0], "bonds_at_the_saddle": "C–H 1.66 Å", "log10_prefactor": 14.3}, {"step": "CH3NC(CH3)NCH2* → CH3NC(CH3)NCH* + H*", "rev-vdW-DF2": [-0.56, 0.24, 11.1, 11.4, 11.7], "r²SCAN+rVV10": [-0.62, 0.26, 11.0, 11.3, 11.6], "optB88-vdW": [-0.52, 0.27, 10.8, 11.2, 11.5], "RPBE": [-0.54, 0.25, 11.1, 11.4, 11.6], "bonds_at_the_saddle": "C–H 1.56 Å", "log10_prefactor": 13.6}, {"step": "CH3NC(CH2)NCH* → CH3NCCH2* + HCN*", "rev-vdW-DF2": [-0.98, 0.51, 8.6, 9.5, 10.1], "r²SCAN+rVV10": [-0.99, 0.63, 7.4, 8.5, 9.3], "optB88-vdW": [-0.99, 0.51, 8.7, 9.5, 10.2], "RPBE": [-0.98, 0.52, 8.6, 9.5, 10.1], "bonds_at_the_saddle": "N–C 1.83 Å", "log10_prefactor": 14.0}, {"step": "CH3NC(CH3)NCH* → CH3CNCH3* + HCN*", "rev-vdW-DF2": [-0.47, 0.59, 6.9, 7.9, 8.6], "r²SCAN+rVV10": [-0.55, 0.57, 7.1, 8.1, 8.7], "optB88-vdW": [-0.42, 0.65, 6.3, 7.3, 8.1], "RPBE": [-0.24, 0.83, 4.3, 5.7, 6.8], "bonds_at_the_saddle": "N–C 1.92 Å", "log10_prefactor": 13.1}, {"step": "CH3CNCH3* → CH3NCCH2* + H*", "rev-vdW-DF2": [-0.29, 0.42, 9.5, 10.1, 10.5], "r²SCAN+rVV10": [-0.4, 0.39, 9.9, 10.4, 10.8], "optB88-vdW": [-0.2, 0.51, 8.6, 9.3, 9.9], "RPBE": [-0.13, 0.53, 8.4, 9.2, 9.7], "bonds_at_the_saddle": "C–H 1.58 Å", "log10_prefactor": 13.8}, {"step": "CH3NCCH2* → CH3NCCH* + H*", "times": "2", "rev-vdW-DF2": [-0.29, 0.45, 9.8, 10.4, 10.8], "r²SCAN+rVV10": [-0.4, 0.45, 9.8, 10.4, 10.8], "optB88-vdW": [-0.14, 0.56, 8.6, 9.4, 10.0], "RPBE": [-0.2, 0.51, 9.2, 9.9, 10.4], "bonds_at_the_saddle": "C–H 1.57 Å", "log10_prefactor": 14.4}, {"step": "CH3NCCH* → CH2NCCH* + H*", "times": "2", "rev-vdW-DF2": [-0.01, 0.74, 6.0, 7.1, 8.0], "r²SCAN+rVV10": [-0.06, 0.73, 6.1, 7.2, 8.0], "optB88-vdW": [0.05, 0.8, 5.4, 6.6, 7.5], "RPBE": [0.15, 0.87, 4.6, 6.0, 7.0], "bonds_at_the_saddle": "C–H 1.53 Å", "log10_prefactor": 13.6}, {"step": "CH2NCCH* → CHCNCH* + H*", "times": "2", "rev-vdW-DF2": [0.11, 0.74, 7.0, 8.1, 8.9], "r²SCAN+rVV10": [0.0, 0.72, 7.2, 8.3, 9.1], "optB88-vdW": [0.18, 0.77, 6.6, 7.8, 8.6], "RPBE": [0.17, 0.72, 7.1, 8.2, 9.0], "bonds_at_the_saddle": "C–H 1.58 Å", "log10_prefactor": 14.6}, {"step": "CHCNCH* → CHNC* + CH*", "times": "2", "rev-vdW-DF2": [-0.91, 0.69, 6.1, 7.4, 8.2], "r²SCAN+rVV10": [-1.01, 0.7, 6.0, 7.3, 8.2], "optB88-vdW": [-0.78, 0.78, 5.2, 6.6, 7.6], "RPBE": [-0.79, 0.66, 6.4, 7.6, 8.5], "bonds_at_the_saddle": "C–C 1.84 Å", "log10_prefactor": 13.4}, {"step": "CHNC* → CN* + CH*", "times": "2", "rev-vdW-DF2": [-1.52, 0.33, 9.9, 10.5, 10.9], "r²SCAN+rVV10": [-1.68, 0.32, 10.0, 10.6, 11.0], "optB88-vdW": [-1.51, 0.32, 10.0, 10.6, 11.0], "RPBE": [-1.55, 0.3, 10.3, 10.8, 11.2], "bonds_at_the_saddle": "N–C 1.83 Å", "log10_prefactor": 13.4}, {"step": "CO* → CO(g)", "times": "2", "rev-vdW-DF2": [2.19, 2.19, -6.9, -2.9, -0.2], "r²SCAN+rVV10": [2.37, 2.37, -8.8, -4.5, -1.5], "optB88-vdW": [2.07, 2.07, -5.6, -1.8, 0.7], "RPBE": [1.63, 1.63, -0.9, 2.0, 4.0], "log10_prefactor": 16.3}, {"step": "CH* → C* + H*", "times": "2", "rev-vdW-DF2": [-0.12, 0.9, 5.1, 6.6, 7.6], "r²SCAN+rVV10": [-0.23, 0.88, 5.3, 6.8, 7.8], "optB88-vdW": [-0.03, 1.01, 4.0, 5.7, 6.8], "RPBE": [-0.03, 0.97, 4.4, 6.0, 7.1], "bonds_at_the_saddle": "C–H 1.47 Å", "log10_prefactor": 14.5}, {"step": "CH* + C* → CHC*", "times": "2", "rev-vdW-DF2": [1.05, 1.58, -3.8, -0.8, 1.3], "r²SCAN+rVV10": [1.2, 1.72, -5.2, -2.0, 0.2], "optB88-vdW": [0.97, 1.55, -3.5, -0.6, 1.4], "RPBE": [0.96, 1.52, -3.1, -0.3, 1.7], "bonds_at_the_saddle": "C–C 1.92 Å", "log10_prefactor": 13.1}, {"step": "CHC* → C2* + H*", "times": "2", "rev-vdW-DF2": [0.4, 1.44, -0.4, 2.0, 3.7], "r²SCAN+rVV10": [1.44, -0.4, 2.0, 3.7], "optB88-vdW": [0.47, 1.51, -1.2, 1.3, 3.1], "RPBE": [0.49, 1.49, -1.0, 1.5, 3.3], "bonds_at_the_saddle": "C–H 1.46 Å", "log10_prefactor": 14.6}, {"step": "CN* + H* → HCN*", "times": "2", "rev-vdW-DF2": [0.34, 0.84, 4.1, 5.6, 6.8], "r²SCAN+rVV10": [0.49, 0.92, 3.2, 5.0, 6.2], "optB88-vdW": [0.28, 0.84, 4.1, 5.7, 6.8], "RPBE": [0.34, 0.85, 4.0, 5.6, 6.7], "bonds_at_the_saddle": "C–H 1.44 Å", "log10_prefactor": 13.0}, {"step": "HCN* → HCN(g)", "times": "4", "rev-vdW-DF2": [2.44, 2.44, -8.7, -4.2, -1.1], "r²SCAN+rVV10": [2.66, 2.66, -11.1, -6.2, -2.8], "optB88-vdW": [2.3, 2.3, -7.2, -3.0, 0.0], "RPBE": [1.6, 1.6, 0.3, 3.2, 5.2], "log10_prefactor": 17.2}, {"step": "2 H* → H2*, with no saddle by assumption", "times": "7", "note": "Many starts of H2* fell apart as they relaxed on the learned potential PET-MAD, so the simulation lets it split and rejoin with no saddle, beside any path that has one. DFT didn't test that.", "reaction_energy_eV": {"rev-vdW-DF2": 0.81, "r²SCAN+rVV10": 0.92, "optB88-vdW": 0.74, "RPBE": 0.74}}, {"step": "H2* → H2(g)", "times": "7", "rev-vdW-DF2": [0.53, 0.53, 9.0, 9.9, 10.5], "r²SCAN+rVV10": [0.68, 0.68, 7.4, 8.6, 9.4], "optB88-vdW": [0.47, 0.47, 9.6, 10.4, 10.9], "RPBE": [0.32, 0.32, 11.3, 11.8, 12.1], "log10_prefactor": 14.6}, {"step": "Ru* → Ru(s)", "reaction_energy_eV": {"rev-vdW-DF2": -0.82, "r²SCAN+rVV10": -0.86, "optB88-vdW": -0.75, "RPBE": -0.7}}]}, {"dose": "HCOOH", "sum": "4 HCOOH(g) + 2 C2* → 8 CO(g) + 4 H2(g)", "steps": [{"step": "HCOOH(g) → HCOOH*", "times": "4", "rev-vdW-DF2": [-1.08, 0.0, 5.1, 5.0, 5.0], "r²SCAN+rVV10": [-1.36, 0.0, 5.1, 5.0, 5.0], "optB88-vdW": [-1.06, 0.0, 5.1, 5.0, 5.0], "RPBE": [0.0, 0.0, -0.2, -0.1, 0.1]}, {"step": "HCOOH* → COOH* + H*", "times": "4", "rev-vdW-DF2": [-0.79, 0.09, 13.0, 13.1, 13.1], "r²SCAN+rVV10": [-0.85, 0.06, 13.0, 13.1, 13.1], "optB88-vdW": [-0.7, 0.17, 12.5, 12.7, 12.8], "RPBE": [-0.85, 0.04, 13.0, 13.1, 13.1], "bonds_at_the_saddle": "C–H 1.34 Å", "log10_prefactor": 13.9}, {"step": "COOH* → CO* + OH*", "times": "4", "rev-vdW-DF2": [-1.0, 0.55, 8.4, 9.4, 10.2], "r²SCAN+rVV10": [-1.09, 0.59, 8.0, 9.1, 9.9], "optB88-vdW": [-0.99, 0.47, 9.3, 10.1, 10.8], "RPBE": [-0.98, 0.36, 10.5, 11.1, 11.6], "bonds_at_the_saddle": "C–O 1.68 Å", "log10_prefactor": 14.3}, {"step": "OH* → H* + O*", "times": "4", "rev-vdW-DF2": [-0.59, 0.73, 6.9, 7.9, 8.7], "r²SCAN+rVV10": [-0.61, 0.83, 5.9, 7.1, 8.0], "optB88-vdW": [-0.55, 0.77, 6.4, 7.6, 8.4], "RPBE": [-0.6, 0.74, 6.8, 7.8, 8.6], "bonds_at_the_saddle": "O–H 1.35 Å", "log10_prefactor": 14.4}, {"step": "C2* + O* → CCO*", "times": "2", "rev-vdW-DF2": [0.18, 1.66, -4.6, -1.5, 0.6], "r²SCAN+rVV10": [0.36, 1.82, -6.3, -2.9, -0.6], "optB88-vdW": [0.07, 1.6, -3.9, -1.0, 1.1], "RPBE": [-0.18, 1.67, -4.7, -1.6, 0.6], "bonds_at_the_saddle": "C–O 1.85 Å", "log10_prefactor": 13.1}, {"step": "CCO* → CO* + C*", "times": "2", "rev-vdW-DF2": [-0.98, 0.49, 8.1, 8.9, 9.5], "r²SCAN+rVV10": [-1.14, 0.44, 8.6, 9.3, 9.8], "optB88-vdW": [-0.84, 0.61, 6.8, 7.8, 8.6], "RPBE": [-0.78, 0.59, 7.0, 8.0, 8.7], "bonds_at_the_saddle": "C–C 1.67 Å", "log10_prefactor": 13.2}, {"step": "CO* → CO(g)", "times": "8", "values": "as above"}, {"step": "C* + H* → CH*", "times": "2", "rev-vdW-DF2": [0.12, 1.02, 2.8, 4.7, 6.0], "r²SCAN+rVV10": [0.23, 1.11, 1.9, 4.0, 5.4], "optB88-vdW": [0.03, 1.03, 2.7, 4.6, 5.9], "RPBE": [0.03, 1.0, 3.0, 4.9, 6.2], "bonds_at_the_saddle": "C–H 1.47 Å", "log10_prefactor": 13.7}, {"step": "CH* + O* → HCO*", "times": "2", "rev-vdW-DF2": [1.33, 1.9, -7.3, -3.7, -1.2], "r²SCAN+rVV10": [1.44, 2.04, -8.8, -5.0, -2.3], "optB88-vdW": [1.26, 1.81, -6.4, -3.0, -0.6], "RPBE": [1.3, 1.89, -7.3, -3.7, -1.2], "bonds_at_the_saddle": "C–O 1.90 Å", "log10_prefactor": 12.9}, {"step": "HCO* → CO* + H*", "times": "2", "rev-vdW-DF2": [-0.67, 0.53, 9.0, 9.8, 10.4], "r²SCAN+rVV10": [-0.71, 0.48, 9.5, 10.3, 10.8], "optB88-vdW": [-0.6, 0.59, 8.3, 9.2, 9.9], "RPBE": [-0.81, 0.52, 9.1, 9.9, 10.5], "bonds_at_the_saddle": "C–H 1.49 Å", "log10_prefactor": 14.5}, {"step": "2 H* → H2*, with no saddle by assumption", "times": "4", "values": "as above"}, {"step": "H2* → H2(g)", "times": "4", "values": "as above"}]}]}, "competing_reactions": {"fastest_steps_of_each_reactant_and_ligand": {"Ru(Me-amd)2(CO)2*": [{"step": "Ru(Me-amd)2(CO)2* → Ru(Me-amd)2(CO)* + CO*", "values": "as above"}, {"step": "Ru(Me-amd)2(CO)2* → Ru(CH3NC(CH2)NCH3)(Me-amd)(CO)2* + H*", "rev-vdW-DF2": [-0.53, 11.3, 11.6, 11.9], "r²SCAN+rVV10": [-0.73, 0.27, 11.7, 12.0, 12.2], "optB88-vdW": [-0.32, 0.41, 10.2, 10.7, 11.1], "RPBE": [-0.1, 0.39, 10.4, 10.9, 11.3], "bonds_at_the_saddle": "C–H 1.40 Å", "log10_prefactor": 14.4}, {"step": "Ru(Me-amd)2(CO)2* → Ru(Me-amd)(CO)2* + Me-amd*", "rev-vdW-DF2": [-1.23, 0.22, 11.0, 11.4, 11.7], "r²SCAN+rVV10": [-1.27, 0.21, 11.2, 11.5, 11.8], "optB88-vdW": [-1.12, 0.23, 11.0, 11.4, 11.7], "RPBE": [-1.43, 0.18, 11.5, 11.8, 12.0], "bonds_at_the_saddle": "Ru–N 2.71 Å", "log10_prefactor": 13.4}, {"step": "Ru(Me-amd)2(CO)2* → Ru(Me-amd)2(CO)2(g)", "rev-vdW-DF2": [5.37, 5.37, -32.7, -22.6, -15.6], "r²SCAN+rVV10": [6.16, 6.16, -41.1, -29.6, -21.5], "optB88-vdW": [5.21, 5.21, -31.0, -21.2, -14.4], "RPBE": [1.3, 1.3, 10.7, 13.1, 13.1], "log10_prefactor": 24.6}], "HCOOH*": [{"step": "HCOOH* → COOH* + H*", "values": "as above"}, {"step": "HCOOH* → HCOO* + H*", "rev-vdW-DF2": [-1.04, 0.43, 11.5, 12.1, 12.5], "r²SCAN+rVV10": [-1.08, 0.55, 10.2, 11.0, 11.6], "optB88-vdW": [-1.08, 0.4, 11.8, 12.3, 12.7], "RPBE": [-1.32, 0.07, 13.0, 13.1, 13.1], "bonds_at_the_saddle": "O–H 1.33 Å", "log10_prefactor": 15.9}, {"step": "HCOOH* → HCO* + OH*", "rev-vdW-DF2": [-1.13, 0.24, 11.3, 11.7, 12.0], "r²SCAN+rVV10": [-1.23, 0.3, 10.6, 11.2, 11.5], "optB88-vdW": [-1.1, 0.21, 11.6, 12.0, 12.2], "RPBE": [-1.01, 0.12, 12.6, 12.8, 12.9], "bonds_at_the_saddle": "C–O 1.92 Å", "log10_prefactor": 13.8}, {"step": "HCOOH* → HCOOH(g)", "rev-vdW-DF2": [1.08, 1.08, 6.8, 8.7, 10.1], "r²SCAN+rVV10": [1.36, 1.36, 3.8, 6.3, 8.0], "optB88-vdW": [1.06, 1.06, 7.0, 8.9, 10.1], "RPBE": [0.0, 0.0, 13.0, 13.1, 13.1], "log10_prefactor": 18.2}], "Me-amd*": [{"step": "Me-amd* → CH3NC(CH2)NCH3* + H*", "rev-vdW-DF2": [-0.18, 0.63, 7.6, 8.5, 9.1], "r²SCAN+rVV10": [-0.24, 0.64, 7.5, 8.4, 9.1], "optB88-vdW": [-0.06, 0.76, 6.3, 7.4, 8.2], "RPBE": [0.03, 0.82, 5.6, 6.9, 7.8], "bonds_at_the_saddle": "C–H 1.42 Å", "log10_prefactor": 14.1}, {"step": "Me-amd* + HCOOH* → HMe-amd* + HCOO*", "rev-vdW-DF2": [-0.56, 0.56, 7.4, 8.3, 9.0], "r²SCAN+rVV10": [-0.52, 0.62, 6.7, 7.8, 8.5], "optB88-vdW": [-0.65, 0.52, 7.8, 8.7, 9.3], "RPBE": [-0.96, 0.56, 7.4, 8.4, 9.0], "bonds_at_the_saddle": "O–H 1.05 Å, N–H 1.63 Å", "log10_prefactor": 13.3}, {"step": "Me-amd* → CH3NC(CH3)NCH2* + H*", "rev-vdW-DF2": [-0.33, 0.66, 7.1, 8.1, 8.8], "r²SCAN+rVV10": [-0.37, 0.66, 7.1, 8.1, 8.8], "optB88-vdW": [-0.25, 0.76, 6.0, 7.2, 8.1], "RPBE": [-0.38, 0.79, 5.7, 6.9, 7.8], "bonds_at_the_saddle": "C–H 1.46 Å", "log10_prefactor": 13.9}], "CO*": [{"step": "CO* → C* + O*", "rev-vdW-DF2": [-0.78, 1.51, -3.3, -0.5, 1.4], "r²SCAN+rVV10": [-0.95, 1.5, -3.2, -0.5, 1.4], "optB88-vdW": [-0.69, 1.59, -4.1, -1.3, 0.8], "RPBE": [-0.52, 1.73, -5.6, -2.5, -0.3], "bonds_at_the_saddle": "C–O 1.76 Å", "log10_prefactor": 12.7}, {"step": "CO* → CO(g)", "values": "as above"}]}, "the_precursor_alone": {"about": "One dose and purge of the precursor on the clean face at 400 °C, in rev-vdW-DF2's simulation.", "gases_given_off_less_taken_up_per_nm2": {"H2(g)": 23, "HCN(g)": 13, "CO(g)": 6.7, "Ru(Me-amd)2(CO)2(g)": -3.3}, "left_on_each_nm2": {"C2*": 6.0, "C*": 1.3, "CHC*": 0.058}, "one_of_its_routes": "Ru(Me-amd)2(CO)2(g) → Ru(s) + 4 HCN(g) + 2 CO(g) + 7 H2(g) + 2 C2*", "steps": [{"step": "Ru(Me-amd)2(CO)2(g) → Ru(Me-amd)2(CO)2*", "values": "as above"}, {"step": "Ru(Me-amd)2(CO)2* → Ru(Me-amd)2(CO)* + CO*", "values": "as above"}, {"step": "Ru(Me-amd)2(CO)* → Ru(Me-amd)2* + CO*", "values": "as above"}, {"step": "Ru(Me-amd)2* → Ru(CH3NC(CH3)NCH2)(Me-amd)* + H*", "values": "as above"}, {"step": "Ru(CH3NC(CH3)NCH2)(Me-amd)* → Ru(Me-amd)* + CH3NC(CH3)NCH2*", "values": "as above"}, {"step": "Ru(Me-amd)* → Ru(CH3NC(CH2)NCH3)* + H*", "values": "as above"}, {"step": "Ru(CH3NC(CH2)NCH3)* → Ru* + CH3NC(CH2)NCH3*", "values": "as above"}, {"step": "CH3NC(CH2)NCH3* → CH3NC(CH2)NCH2* + H*", "values": "as above"}, {"step": "CH3NC(CH2)NCH2* → CH3NC(CH2)NCH* + H*", "values": "as above"}, {"step": "CH3NC(CH3)NCH2* → CH3NC(CH3)NCH* + H*", "values": "as above"}, {"step": "CH3NC(CH2)NCH* → CH3NCCH2* + HCN*", "values": "as above"}, {"step": "CH3NC(CH3)NCH* → CH3CNCH3* + HCN*", "values": "as above"}, {"step": "CH3CNCH3* → CH3NCCH2* + H*", "values": "as above"}, {"step": "CH3NCCH2* → CH3NCCH* + H*", "times": "2", "values": "as above"}, {"step": "CH3NCCH* → CH2NCCH* + H*", "times": "2", "values": "as above"}, {"step": "CH2NCCH* → CHCNCH* + H*", "times": "2", "values": "as above"}, {"step": "CHCNCH* → CHNC* + CH*", "times": "2", "values": "as above"}, {"step": "CHNC* → CN* + CH*", "times": "2", "values": "as above"}, {"step": "CO* → CO(g)", "times": "2", "values": "as above"}, {"step": "CH* → C* + H*", "times": "2", "values": "as above"}, {"step": "CH* + C* → CHC*", "times": "2", "values": "as above"}, {"step": "CHC* → C2* + H*", "times": "2", "values": "as above"}, {"step": "CN* + H* → HCN*", "times": "2", "values": "as above"}, {"step": "HCN* → HCN(g)", "times": "4", "values": "as above"}, {"step": "2 H* → H2*, with no saddle by assumption", "times": "7", "values": "as above"}, {"step": "H2* → H2(g)", "times": "7", "values": "as above"}, {"step": "Ru* → Ru(s)", "values": "as above"}]}, "by_thermodynamics": {"about": "Each reactant's most favourable overall reaction by itself or with the film, whatever its rate, among the calculated solids and this network's gases, by rev-vdW-DF2's free energy at 300 °C.", "Ru(Me-amd)2(CO)2": {"reaction": "Ru(Me-amd)2(CO)2(g) → Ru(s) + 9/2 C(s) + CO2(g) + 2 N2(g) + 9/2 CH4(g)", "electronic energy, and free energy at 200, 300 and 400 °C with each gas at 1 bar, in eV": {"rev-vdW-DF2": [-3.36, -7.7, -8.5, -9.28], "r²SCAN+rVV10": [-3.4, -7.74, -8.54, -9.33], "optB88-vdW": [-3.38, -7.72, -8.52, -9.3], "RPBE": [-4.24, -8.58, -9.38, -10.17]}, "agreement": "The functionals agree on the sign at 300 °C, where they differ by up to 0.88 eV, or 10% of its mean size."}, "HCOOH": {"reaction": "HCOOH(g) → 3/4 CO2(g) + 1/4 CH4(g) + 1/2 H2O(g)", "electronic energy, and free energy at 200, 300 and 400 °C with each gas at 1 bar, in eV": {"rev-vdW-DF2": [-0.48, -0.78, -0.84, -0.9], "r²SCAN+rVV10": [-0.51, -0.81, -0.87, -0.93], "optB88-vdW": [-0.5, -0.8, -0.86, -0.92], "RPBE": [-0.62, -0.92, -0.98, -1.04]}, "agreement": "The functionals agree on the sign at 300 °C, where they differ by up to 0.14 eV, or 16% of its mean size."}}, "decomposition_in_the_gas": {"method": "Single points in Gaussian bases in our DFT code, on PBE0-D3(BJ) structures, for the single steps that a search with the learned potential OrbMol-v2 found likeliest. Saddles have transition-state theory's rates, and bonds that break without one a ceiling, from rejoining at every collision. The rates are for 10 Pa of the vapour in 100 Pa of N2, and are forward ones alone, so less is lost where the products rejoin. Surfaces, chains and routes of several steps aren't counted, and can be far faster. Against 5 measured rates of silanes' and aluminium alkyls' eliminations at high pressure, the rates were off by a mean factor of 18.1 in ωB97M-V, 19.8 in PBE0-D3(BJ) and 86.0 in r²SCAN-D4. As free-energy barriers, in ωB97M-V, 8 differences between them of over 0.2 eV (0.68 on average) were 29% off, and 100% had the right sign. So ωB97M-V missed our pass mark (tenfold, with differences under 50% off and 85% right in sign). No transition metal's rate was checked, nor the slowing at low pressure. These rates aren't in the simulation.", "Ru(Me-amd)2(CO)2": {"fastest_at_400_°C": "Ru(Me-amd)2(CO)2 → Ru(Me-amd)2(CO) + CO", "log10 of a ceiling on the calculated channels' forward rate per second at 200, 300 and 400 °C": {"ωB97M-V": [0.5, 3.6, 5.7], "PBE0-D3(BJ)": [-1.7, 1.6, 4.0], "r²SCAN-D4": [-1.7, 2.1, 3.8], "ωB97M(2)": [-1.5, 2.0, 4.4], "CCSD(T)": [-0.5, 2.7, 5.0]}}, "HCOOH": {"fastest_at_400_°C": "HCOOH → H2O + CO", "log10 of the calculated channels' forward rate per second at 200, 300 and 400 °C": {"ωB97M-V": [-18.4, -13.1, -9.4], "PBE0-D3(BJ)": [-18.0, -12.8, -9.1], "r²SCAN-D4": [-16.7, -11.7, -8.2], "ωB97M(2)": [-18.3, -13.0, -9.3], "CCSD(T)": [-18.4, -13.1, -9.3]}}}}, "simulated_growth": {"about": "Simulated every 25 °C. Growth is the metal's atoms a nm² in the last cycle, and counts from 0.15. It's unlimited, as in chemical vapour deposition, if it's over 30 or if a dose of the precursor by itself still deposits over a quarter as much after 200 to 1,900 s of it, on the shared steps, which lack any traps or routes that this cycle's add. That deposit may then still be changing, by tenfold or more. What one reactant deposits otherwise is named at about that share, and etching is a net loss of the metal. Such rates assume an endless supply of gas. Self-limited growth needn't be saturated, since the cycle may clear the residues that stop a reactant by itself. A window is where growth is self-limited, the metal's share of the deposit is within 9 at.% of the film's, the precursor doesn't go on depositing with its residues, and no foreign solid is named. One is named only if it's favoured at the end of every dose (in unlimited growth, of the precursor's), among the elements and the incomplete set of compounds, nearly all binary, that were calculated. The face also has to hold over one atom a nm² of each of its foreign elements, even if only in whole ligands, so a solid may be favoured within a window too. Of several, the one that gains most for each of its atoms is named, though another may be more stable. All four functionals put every checked deposition from a halide, a carbonyl or RuO4 too far uphill, by about half of its enthalpy's mean size, so a lack of growth, or etching, may be false even where they agree.", "doubt": "As the precursor lands, a ligand already lets go of much of its hold on the metal, so its binding includes that, and its first barriers aren't those of the whole molecule. Whether a search finds such a form is partly chance, and can make similar precursors' binding differ by over 2 eV. The precursor's carbon has no sink in the model's main runs, so any that stays shuts the face, and limits the growth by assumption. A lack of deposition by the precursor alone, or a window's upper end, is therefore no sign that it's stable. In the other limit, if its carbon can also become graphite with no barrier, which may be too easy, the precursor alone first goes on depositing at 125 °C in rev-vdW-DF2. Only bare C atoms and chains become graphite, so any other fragments can jam the face, and delay that by over 100 K. Whether rev-vdW-DF2 has a window rests on which adsorbates are assumed to crowd each other.", "rev-vdW-DF2": {"outcomes": {"50 to 200 °C": "no growth of Ru, with solid C favoured", "225 to 300 °C": "self-limited growth, with solid C favoured", "325 to 650 °C": "self-limited growth"}, "°C": [100, 150, 200, 250, 300, 350, 400], "Ru in a cycle": [0, 0, 0.11, 1.1, 3.5, 3.9, 3.8], "Ru from the precursor alone, with no sink for its carbon": [0.015, 0, 0, 0, 0, 0, 0], "Ru from the precursor alone, if its residues can form solids, and its carbon graphite, with no barrier": [0.049, 1.7, 23, 120, 560, 2300, 7700], "C left in broken ligands by its first dose": [8.9, 9.7, 14, 15, 15, 14, 13], "at_200_°C_where_the_cycles_give_no_growth": {"left_on_each_nm2": {"CCO*": 8.9, "O*": 7.5, "C*": 0.32, "H*": 0.24}, "most_limiting_step": "CO* → CO(g), in the dose and purge of HCOOH. Its barrier on the bare face is 2.19 eV. Made ten times faster both ways, it raises the growth a few cycles later from 0.11 to 0.28, the most of 45 tried that pile up no residue. Over the last 20 of 200 more cycles the mean growth is 0.28 with that haste, and 0.11 without."}}, "r²SCAN+rVV10": {"outcomes": {"50 to 225 °C": "no growth of Ru, with solid C favoured", "250 to 350 °C": "self-limited growth, with solid C favoured", "375 to 650 °C": "self-limited growth"}, "°C": [100, 150, 200, 250, 300, 350, 400], "Ru in a cycle": [0, 0, 0.035, 0.29, 1.6, 3.6, 4.0], "Ru from the precursor alone, with no sink for its carbon": [0, 0.011, 0, 0, 0, 0, 0], "Ru from the precursor alone, if its residues can form solids, and its carbon graphite, with no barrier": [0, 0.053, 2.1, 27, 94, 240, 2000], "C left in broken ligands by its first dose": [8.9, 8.8, 11, 14, 15, 15, 14], "at_225_°C_where_the_cycles_give_no_growth": {"left_on_each_nm2": {"CCO*": 8.8, "O*": 7.5, "H*": 2.3, "C*": 0.3}, "most_limiting_step": "CO* → CO(g), in the dose and purge of HCOOH. Its barrier on the bare face is 2.37 eV. Made ten times faster both ways, it raises the growth a few cycles later from 0.09 to 0.18, the most of 42 tried that pile up no residue. Over the last 20 of 200 more cycles the mean growth is 0.18 with that haste, and 0.09 without."}}, "optB88-vdW": {"outcomes": {"50 to 200 °C": "no growth of Ru, with solid C favoured", "225 to 275 °C": "self-limited growth, with solid C favoured", "300 to 650 °C": "self-limited growth"}, "°C": [100, 150, 200, 250, 300, 350, 400], "Ru in a cycle": [0, 0, 0.083, 1.7, 4.2, 4.2, 4.1], "Ru from the precursor alone, with no sink for its carbon": [0.012, 0, 0, 0, 0, 0, 0], "Ru from the precursor alone, if its residues can form solids, and its carbon graphite, with no barrier": [0.063, 2.7, 32, 400, 3200, 17000, 55000], "C left in broken ligands by its first dose": [9.2, 11, 15, 15, 15, 14, 14], "at_200_°C_where_the_cycles_give_no_growth": {"left_on_each_nm2": {"CCO*": 8.7, "O*": 7.5, "C*": 0.39, "CHC*": 0.12}, "most_limiting_step": "CH* + O* → HCO*, in the dose and purge of HCOOH. Its barrier on the bare face is 1.81 eV. Made ten times faster both ways, it raises the growth a few cycles later from 0.083 to 0.24, the most of 48 tried that pile up no residue. Over the last 20 of 200 more cycles the mean growth is 0.24 with that haste, and 0.083 without."}}, "RPBE": {"outcomes": {"50 to 125 °C": "no growth of Ru, with solid C favoured", "150 to 475 °C": "no growth of Ru", "500 to 650 °C": "self-limited growth"}, "°C": [100, 150, 200, 250, 300, 350, 400], "Ru in a cycle": [0, 0, 0, 0, 0, 0.0078, 0.029], "Ru from the precursor alone, with no sink for its carbon": [0, 0.0063, 0, 0, 0, 0, 0], "Ru from the precursor alone, if its residues can form solids, and its carbon graphite, with no barrier": [0, 0.0067, 0, 0, 0, 0, 0], "C left in broken ligands by its first dose": [4.0, 4.0, 4.7, 4.1, 3.3, 2.6, 1.8], "at_400_°C_where_the_cycles_give_no_growth": {"left_on_each_nm2": {"O*": 8.1, "N*": 2.9}, "most_limiting_step": "2 N* → N2*, in the dose and purge of HCOOH. Its barrier on the bare face is 2.17 eV. Made ten times faster both ways, it raises the growth a few cycles later from 0.029 to 0.088, the most of 47 tried that pile up no residue. Over the last 20 of 200 more cycles the mean growth is 0.088 with that haste, and 0.029 without."}}, "rev-vdW-DF2, if every adsorbate crowds every other": {"50 to 225 °C": "no growth of Ru, with solid C favoured", "250 to 275 °C": "self-limited growth, with solid C favoured", "300 to 650 °C": "no growth of Ru"}}, "one_simulated_cycle": {"about": "Cycle 3 of rev-vdW-DF2's simulation at 375 °C, on each nm². Only the largest amounts are given.", "doses": [{"dose": "Ru(Me-amd)2(CO)2", "gases_given_off_less_taken_up": {"H2(g)": 27, "HCN(g)": 15, "CO(g)": 11, "Ru(Me-amd)2(CO)2(g)": -3.8}, "left_after_its_purge": {"C2*": 6.1, "C*": 1.1, "CHC*": 0.18}}, {"dose": "HCOOH", "gases_given_off_less_taken_up": {"HCOOH(g)": -10000000, "H2(g)": 10000000, "CO2(g)": 10000000, "CO(g)": 16000, "H2O(g)": 16000}, "left_after_its_purge": {"O*": 3.0, "C*": 1.4}}]}, "simulated_window_up_to_400_°C": {"rev-vdW-DF2": "325 to 400 °C", "r²SCAN+rVV10": "375 to 400 °C", "optB88-vdW": "300 to 400 °C", "RPBE": "none", "agreement": "The functionals disagree on whether there is one.", "rev-vdW-DF2, if every adsorbate crowds every other": "none", "what the precursor's own deposition leaves of each window if its carbon can also become graphite with no barrier": {"rev-vdW-DF2": "none", "r²SCAN+rVV10": "none", "optB88-vdW": "none"}, "caveat": "Within rev-vdW-DF2's window, a long dose of the precursor by itself favours solid C. It might go on decomposing on that solid, which the model can't show, so a real window may end far lower.", "solids_within_a_cycle": "At 375 °C rev-vdW-DF2 favours solid C after Ru(Me-amd)2(CO)2, by 0.79 eV an atom. The model keeps such atoms on top, for another dose to remove, so a real film may be less pure, or that solid.", "self-limited growth, without the window's other conditions": {"rev-vdW-DF2": "225 to 400 °C", "r²SCAN+rVV10": "250 to 400 °C", "optB88-vdW": "225 to 400 °C", "RPBE": "none"}}}